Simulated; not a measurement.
{"formula": "FeInO3", "space_group": "Pnma", "property": "Bader charges", "method": {"name": "r²SCAN+U (U = 2.5 eV on Fe), with Bader's analysis of the density", "program": "our DFT code", "known_error": "In our tests on over 100 crystals, our DFT code's and VASP's mean charges of an element differed by 0.01 e in the median, and by about 0.3 e at most, in perchlorates, where our DFT code's match a calculation with all the electrons."}, "notes": ["A Bader charge is not an oxidation state: in a salt it's usually smaller, and in an alloy it also counts how the atoms share the space.", "Our own script averages the atoms' charges, and gives any maximum of the density on a bond between two like atoms of a non-metal or metalloid to those atoms.", "The remaining notes are on the crystal's structure and ground state.", "In our tests on oxides, the gap in r²SCAN with a U missed measured ones by 0.5 eV on average, and was about as often too wide as too narrow.", "r²SCAN+U can choose the wrong magnetic order, or give one to a crystal that really has none."], "values": {"mean_charges_e": {"Fe": 1.92, "In": 1.96, "O": -1.29}, "mean_basin_volumes_Å3": {"Fe": 7.4, "In": 11.6, "O": 11.8}}, "structure": {"cell": {"a": 5.408, "b": 7.745, "c": 5.181}, "sites": [["Fe", "4a", 0, 0, 0], ["In", "4c", 0.0618, 0.25, 0.4769], ["O", "4c", 0.4368, 0.25, 0.6313], ["O", "8d", 0.1954, 0.5704, 0.6922]], "relaxed_in": "r²SCAN+U (U = 2.5 eV on Fe)", "starting_structure": "a calculated one from the Alexandria database"}, "ground_state": {"method": "r²SCAN+U", "program": "our DFT code", "energy_above_hull_meV_per_atom": 59, "magnetic_order": "antiferromagnetic"}, "notes_on_the_results": {"notes": ["The remaining notes are on the crystal's structure and ground state.", "Another structure of this formula, a measured one (COD 2009424) in space group P6_3/mmc, lies 47 meV per atom below the crystal."]}, "run_times": {"this_property": ["Our DFT code, r²SCAN+U single point with Bader charges (20 atoms, 200 k-points, spin-polarised): 46 s on 16 vCPUs (Intel Xeon)."]}}